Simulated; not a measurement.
{"fragment": "cyclo[C(CO)CHCHCHCH]", "formula": "C6H4O", "face": "Ir(100)", "about": "Part of a network of reactions for the thermal atomic layer deposition of Ir on itself. The slab was cut from the crystal at rev-vdW-DF2's lattice (a = 3.859 Å), and is 7.7 Å thick, with its lowest 60% of atoms held. In rev-vdW-DF2 its surface energy is 22% above that of the lowest face that was tried, (111). In rev-vdW-DF2's tests of this slab with Cl, CO and an adatom, a finer k-mesh than the energies' moved an energy of adsorption by up to 0.009 eV (0.5%), a wider cell (where the site was the same) by 0.02 eV (0.9%), and more held layers by 0.06 eV (3.3%), where the percentages are of those energies' mean size. This face is as it was cut. A real clean Ir(100) takes on a denser, nearly hexagonal top layer, which many adsorbates undo, and which wasn't calculated.", "method": "Plane-wave PAW DFT. rev-vdW-DF2 made the structures and vibrations, from starts that learned potentials proposed, and r²SCAN+rVV10, optB88-vdW and RPBE are single points on those structures. optB88-vdW is close kin to rev-vdW-DF2, so their agreement shows little, and RPBE has no dispersion, so it binds large fragments too weakly. A star marks what is adsorbed. Each fragment is alone in its cell on a clean face, where a film that grows is crowded and rough. Energies are electronic, with no zero-point energy unless they say so. The slab is Ir80, with its lowest 48 atoms held, in a cell of 1.19 nm² by 25 Å, with a dipole correction. Its k-mesh is 2×2 shifted for structures and 3×3 shifted for energies, which are extrapolated from a Gaussian smearing of 0.2 eV. Each energy had a search for lower electronic states. rev-vdW-DF2's also tested for a magnet, and the other methods have spin only where it found one. Free molecules and solids were relaxed in rev-vdW-DF2 too, in cells and meshes of their own, and each method has one cutoff for them and the slab. Atoms count as bonded within 1.22 times the sum of their covalent radii plus 0.1 Å, and hollows of different stacking aren't told apart. Wavenumbers are with the slab held still, so by the reduced mass the stretch of a bond to one of its atoms is too low, by up to about half where that atom is much the lighter.", "search": "The learned potential PET-MAD relaxed 112 starts, which were made by docking it at random sites. It then tried 96 changes to the lowest. Another learned potential relaxed 144 more starts. DFT relaxed 3 of the proposed structures.", "known_errors": ["Against 9 binding energies of H, O and small molecules on Ru, Rh and Ir, derived from measurements, the mean absolute error was 0.33 eV (29% of the mean size) in rev-vdW-DF2, 0.49 (43%) in r²SCAN+rVV10, 0.33 (29%) in optB88-vdW and 0.29 (25%) in RPBE. In rev-vdW-DF2, all of them were too strong. RPBE's error is mostly that of NH₃ and two alkanes, which it binds too weakly or not at all. In rev-vdW-DF2, 7 differences between them of over 0.2 eV (0.61 on average) were 25% off, and 100% had the right sign. So rev-vdW-DF2 missed our pass mark (0.2 eV and 25%, with differences under 50% off and 85% right in sign). Trends between faces are barely tested. No measured case had a halogen, a precursor or a large ligand, or was on Mo or a compound.", "A random 75 early fragments were searched again, about three times as hard and from another seed. In rev-vdW-DF2 that found a state over 0.1 eV lower (3% of a mean formation energy) in 6 of them, by at most 0.8 eV. The larger ones among them had had about 50 to 65 starts on PET-MAD, where later ones have 112."], "first_starts_that_became_something_else_on_PET-MAD": {"cyclo[C(CO)CCHCHCH]* + H*": 6, "cyclo[C(CO)CHCCHCH]* + H*": 6, "cyclo[C(C)CHCHCHCH]* + O*": 2, "cyclo[C(CO)CCCHCH]* + 2 H*": 1, "others": 1}, "adsorption_energy_eV": {"reaction": "cyclo[C(CO)CHCHCHCH](g) → cyclo[C(CO)CHCHCHCH]*", "rev-vdW-DF2": -4.08, "r²SCAN+rVV10": -4.58, "optB88-vdW": -3.9, "RPBE": -2.41, "range": "2.17 eV, 58% of their mean size (0.68 eV without RPBE)", "signs": "agree"}, "formation_energy_eV": {"reaction": "H2O(g) + 6 CH4(g) → cyclo[C(CO)CHCHCHCH]* + 11 H2(g)", "rev-vdW-DF2": 5.09, "r²SCAN+rVV10": 5.76, "optB88-vdW": 5.16, "RPBE": 7.36, "range": "2.27 eV, 39% of their mean size (0.67 eV without RPBE)", "signs": "agree"}, "desorption": {"about": "Whole, by detailed balance with an ideal gas, assuming that every collision sticks with no barrier, on 15 sites a nm². It may react sooner. The adsorbate's atoms vibrate harmonically on a rigid slab, with imaginary modes and those under 50 cm⁻¹ raised to that, which understates the entropy of what is loosely bound.", "°C": [200, 300, 400], "rev-vdW-DF2_zero_point_change_on_adsorbing_eV": 0.0, "free_energy_of_adsorption_at_10_Pa_eV": {"rev-vdW-DF2": [-2.64, -2.34, -2.05], "r²SCAN+rVV10": [-3.14, -2.84, -2.54], "optB88-vdW": [-2.46, -2.16, -1.87], "RPBE": [-0.97, -0.67, -0.38]}, "log10_rate_constant_per_s": {"rev-vdW-DF2": [-24.2, -16.7, -11.5], "r²SCAN+rVV10": [-29.5, -21.1, -15.2], "optB88-vdW": [-22.3, -15.1, -10.1], "RPBE": [-6.4, -2.0, 1.0], "range": [23.1, 19.1, 16.2], "range_without_RPBE": [7.2, 6.0, 5.1]}}, "in_rev-vdW-DF2": {"bonded": "C to 1 Ir (×6)", "bonds_to_the_slab_Å": {"C2–Ir(s)": [2.0], "C3–Ir(s)": [2.23], "C4–Ir(s)": [2.14], "C6–Ir(s)": [2.24], "C8–Ir(s)": [2.24], "C10–Ir(s)": [2.14]}, "own_bonds_Å": {"O1–C2": 1.2, "C2–C3": 1.46, "C3–C4": 1.49, "C4–C6": 1.48, "C6–C8": 1.43, "C3–C10": 1.49, "C8–C10": 1.48}, "bader_charge_e": -0.22, "bader_charges_e": {"O1": -1.05, "C2": 0.91, "C3": -0.07, "C4": -0.08, "C6": -0.08, "C8": -0.08, "C10": -0.08}, "work_function_eV": {"clean": 5.81, "with_it": 5.22}, "d_band_centre_of_the_bonded_atoms_when_clean_eV": -2.02, "largest_move_of_a_slab_atom_Å": 0.19, "wavenumbers_cm-1": "62 116 123 197 245 337 377 394 497 519 571 599 631 752 793 810 823 890 900 948 949 1038 1075 1123 1212 1267 1286 1343 1780 3018 3020 3101 3111", "poses_and_their_eV_above_it_on_the_structures_mesh": [["C to 1 Ir (×6)", 0.0], ["C to 1 Ir (×6)", 0.13], ["O to 1 Ir; C to 2 Ir (×2); C to 1 Ir (×4)", 0.18]], "structure_Å": "O1 0.00 0.00 3.01; C2 0.60 -0.60 2.16; C3 1.63 -1.62 2.04; C4 3.09 -1.36 2.07; H5 3.45 -0.53 2.70; C6 3.71 -2.69 2.18; H7 4.72 -2.83 2.58; C8 2.70 -3.71 2.18; H9 2.84 -4.71 2.58; C10 1.36 -3.09 2.07; H11 0.54 -3.45 2.70; Ir(s) 0.76 -0.76 0.18; Ir(s) 3.55 -0.80 0.05; Ir(s) 3.60 -3.59 0.13; Ir(s) 0.81 -3.54 0.05"}, "run_times": ["a search for a fragment's poses with the learned potential PET-MAD (91 atoms): 800 s on 16 vCPUs (AMD EPYC).", "relaxations with a learned potential, and not DFT (91 atoms): 20 s on one shared H100.", "rev-vdW-DF2 relaxation of a slab, 4 runs (80 to 91 atoms): 58 to 170 s each on 16 vCPUs (AMD EPYC, Intel Xeon).", "rev-vdW-DF2 single point on a slab, with a search for lower electronic states, 3 runs (80 to 91 atoms): 29 to 641 s each on 16 vCPUs (AMD EPYC).", "r²SCAN+rVV10 single point on a slab, with a search for lower electronic states, 2 runs (80 to 91 atoms): 193 to 232 s each on 16 vCPUs (AMD EPYC).", "optB88-vdW single point on a slab, with a search for lower electronic states, 2 runs (80 to 91 atoms): 49 to 86 s each on 16 vCPUs (AMD EPYC).", "RPBE single point on a slab, with a search for lower electronic states, 2 runs (80 to 91 atoms): 56 to 162 s each on 16 vCPUs (AMD EPYC, Intel Xeon).", "rev-vdW-DF2 force constants of an adsorbate by finite differences in the DFT code, 2 runs (91 atoms): 704 to 1,952 s each on 16 vCPUs (AMD EPYC, Intel Xeon)."]}